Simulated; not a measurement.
{"formula": "NbFeSb", "space_group": "F-43m", "property": "surface energy and band edges", "of": {"face": "(1 1 0)", "termination": "NbFeSb, with NbFeSb at 2.09 Å beneath it as cut"}, "method": {"name": "r²SCAN on a slab, with HSE06 for the band edges that are marked so", "program": "dft", "known_error": "In our tests on ten faces, ionisation energies were on average 0.4 eV off in HSE06 and 0.8 in r²SCAN, and up to 1.1 and 1.7 too low (MgO), and seven faces' affinities 0.3 and 0.4 eV off on average, and up to 0.9 and 1.2; the surface energy is untested."}, "notes": ["The slab has no spin, so any moment that Fe would take up at the face is left out.", "The band edges given are the crystal's own.", "The surface stress is rough: in our test on one face of a metal, it went from 0.8 to 1.9 N/m with the mesh and the thickness.", "The cut breaks 16.1 Nb–Sb (2.96 Å), 8.1 Fe–Sb (2.57 Å) and 8.1 Nb–Fe (2.57 Å) bonds per nm², for the two new faces together.", "The slab is bare and stoichiometric. A learned potential (PET-OMat) chose its cut and starting positions, from which r²SCAN relaxed it, with its middle held. A reconstruction may have been missed.", "The values leave out spin–orbit coupling."], "caution": "Some of these results are doubtful; see the notes after them.", "structure": {"cell": {"a": 5.925}, "sites": [["Nb", "4a", 0, 0, 0], ["Fe", "4c", 0.25, 0.25, 0.25], ["Sb", "4b", 0.5, 0.5, 0.5]], "relaxed_in": "r²SCAN", "starting_structure": "a calculated one from the Materials Project", "slab": {"atoms": 30, "thickness_A": 20.9, "surface_cell": {"a": 4.19, "b": 5.92, "gamma": 90.0}}}, "values": {"surface_energy_J_per_m2": 2.12, "ionisation_energy_eV": 4.27, "electron_affinity_eV": 3.53, "ionisation_energy_hse06_eV": 4.38, "electron_affinity_hse06_eV": 3.12, "work_function_eV": 4.12, "gap_at_face_eV": 0.0, "tensile_surface_stress_averaged_over_directions_N_per_m": 1.9, "outer_atoms_move_out_from_slab_middle_A": {"Nb": -0.13, "Fe": -0.17, "Sb": 0.18}}, "ground_state": {"method": "r²SCAN", "program": "dft", "energy_above_hull_meV_per_atom": 0, "magnetic_order": "none"}, "notes_on_the_results": {"notes": ["The face has states of its own at the Fermi level. Moments or a larger reconstruction could open a gap and lower the energy.", "HSE06 was run on a mesh that is coarse for a slab with no gap, so its band edges are less sure.", "The remaining notes are on the crystal's structure and ground state.", "Without spin–orbit coupling, a narrow gap in r²SCAN of a compound of Sb, Te, Hg or Tl can be too wide as well as too narrow."]}, "run_times": {"this_property": ["The learned potential PET-OMat, first guess at the structure, which DFT may not use (3 atoms): 8 s on 4 vCPUs (AMD EPYC).", "The learned potential PET-OMat, screening and relaxations of candidate slabs, 3 runs (at most 128 atoms): from 19 s (1 face) to 76 s (7 faces) on 16 vCPUs, summing to 2.0 min.", "r²SCAN relaxation in a fixed cell, 2 runs (cell with vacuum, 5 steps): 42 s (15 atoms, 36 k-points) and 81 s (21 atoms, 24 k-points) on 4 vCPUs.", "r²SCAN relaxation in a fixed cell (21 atoms, 63 k-points, cell with vacuum, 4 steps): 4 s on one H100 GPU.", "r²SCAN relaxation in a fixed cell, 6 runs (cell with vacuum): from 17 s (15 atoms, 81 k-points, 4 steps) to 54 s (30 atoms, 63 k-points, 4 steps) on 16 vCPUs (AMD EPYC), summing to 3.6 min.", "r²SCAN single point, 13 runs: from 10 s (3 atoms, 490 k-points) to 9.8 min (21 atoms, 130 k-points, cell with vacuum) on 4 vCPUs, summing to 18 min.", "r²SCAN single point, 5 runs (cell with vacuum): from 28 s (21 atoms, 169 k-points) to 93 s (42 atoms, 100 k-points) on 16 vCPUs (AMD EPYC), summing to 5.0 min.", "HSE06 single point with band energies (3 atoms, 7×7×7 k-mesh, bands at 4 k-points): 17 s on 16 vCPUs (Intel Xeon).", "r²SCAN single point with band energies (3 atoms, 7×7×7 k-mesh, bands at 1 k-point): 6 s on 4 vCPUs (AMD EPYC).", "r²SCAN single point with band energies (21 atoms, 169 k-points, bands at 16 k-points, cell with vacuum): 31 s on 16 vCPUs (AMD EPYC).", "HSE06 single point, 3 runs (cell with vacuum): from 5.9 min (15 atoms, 25 k-points) to 44 min (30 atoms, 16 k-points) on 16 vCPUs (AMD EPYC), summing to 59 min.", "Together these used 20 vCPU-hours and 4 s of an H100.", "These runs were for 4 cuts of its faces together."]}}